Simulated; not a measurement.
{"formula": "Rb2Cd2BiAs", "space_group": "P4mm", "property": "spin–orbit splittings at the band edges", "method": {"name": "r²SCAN with spin–orbit coupling", "program": "dft", "known_error": "In our tests on 11 semiconductors with no atom heavier than tellurium, r²SCAN's split-off energies were typically 5% under the measured ones (in Carrier and Wei, arXiv:cond-mat/0403409), while its gaps are usually too narrow, and its spin splittings have had only one test against measurement (Sakano et al., arXiv:1205.3005)."}, "notes": ["The bands, and so the gap, were made self-consistent with spin–orbit coupling, with no atom moved.", "The remaining notes are on the crystal's structure and ground state.", "Without spin–orbit coupling, the gap in r²SCAN+rVV10 of a compound of Pb, Bi or Po can be far wider than the real one, as it is in PbTe and Bi₂Te₃.", "With spin–orbit coupling a gap in r²SCAN+rVV10 is usually too narrow, so it needn't be nearer the real one than the gap without."], "values": {"r²SCAN_gap_without_the_coupling_eV": 0.18, "r²SCAN_gap_with_the_coupling_eV": 0.0}, "structure": {"cell": {"a": 4.771, "c": 8.431}, "sites": [["Rb", "1a", 0, 0, 0], ["Rb", "1b", 0.5, 0.5, 0.303], ["Cd", "2c", 0.5, 0, 0.6727], ["Bi", "1a", 0, 0, 0.4578], ["As", "1b", 0.5, 0.5, 0.8584]], "relaxed_in": "r²SCAN+rVV10", "starting_structure": "a calculated one from the Open Quantum Materials Database"}, "ground_state": {"method": "r²SCAN+rVV10", "program": "dft", "energy_above_hull_meV_per_atom": 22, "magnetic_order": "none"}, "notes_on_the_results": {"notes": ["With the coupling any gap is under 0.05 eV in this functional, so there are no band edges to tell of."]}, "run_times": {"this_property": ["r²SCAN single point, 2 runs (6 atoms): 8 s (75 k-points) and 19 s (192 k-points) on 4 vCPUs (Intel Xeon).", "r²SCAN single point with band energies, 4 runs (6 atoms, 128 k-points): from 11 s (bands at 6 k-points) to 29 s (bands at 73 k-points) on 4 vCPUs (Intel Xeon), summing to 63 s.", "r²SCAN+SOC single point with band energies (6 atoms, 72 k-points, with a search for the band edges over many further k-points): 43 s on 16 vCPUs (Intel Xeon).", "Together these used 17 vCPU-minutes."]}}